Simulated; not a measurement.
{"material": "amorphous Ni₆₂Nb₃₈", "family": "amorphous metals", "design": {"base": "Ni", "second": "Nb", "second_percent": 38, "third": null, "third_percent": 0, "fourth": null, "fourth_percent": 0}, "nominal_atomic_percent": {"Nb": 38.0, "Ni": 62.0}, "method": "The learned potential PET-MAD-S 1.6 cooled 6 melts of about 100 atoms (starting temperature 1800 to 2100 K) at 14 to 49 K/ps, with its pressure corrected to DFT's, to 45% of their starting temperature, and then to 300 K in a few ps. r²SCAN then relaxed each glass's atoms and volume at 0 K. So fast a quench leaves more disorder than a real glass has, and the composition may really crystallise or unmix. VASP then calculated the cells in r²SCAN at one k-point, without spin. A cell counts as relaxed if no force is over 0.15 eV/Å. A learned potential proposes how the ions follow a strain, and directions in which it slides are pinned. That can leave one cell's modulus a fifth too high. The moduli are Voigt's averages, an upper bound. Neighbours are counted within the mean of their solid-angle shells, and their means are over the atoms. The mean bond length averages each kind of bond's median. In the list of neighbours alone, the pairs of Nb with any metal are instead counted up to the first minimum in each pair's radial distribution function, pooled over our metallic glasses: 3.90 Å for Nb–Nb and 3.58 Å for Nb–Ni. Those minima are broad, and cutoffs that were 0.1 Å shorter would lower the count around Nb by 2%. The longest of those pairs needn't touch. The solid-angle shells leave out a large atom's furthest neighbours, so the mean coordination number is under this list's average of 13.2, and the mean bond length is shorter than it would be over this list's pairs. Counts up to those minima weren't in the check against measurements. The formation energy is from the elements' crystals and molecules, whose runs had their own cutoff and k-meshes, with no correction.", "check_against_measurements": {"summary": "Against measurements on amorphous metals, this method's mean error, and its root-mean-square error in a change, were: density 3% high and 9% (31 cases); Young's modulus 9% low and 17% (58 cases, and 2 with no value). Over amorphous materials of all sorts, they were 1% high and 2% for 50 bond lengths, and 1% high and 13% for 53 coordination numbers. No formation energy or thermal conductivity was compared. Magnetisations were compared almost only for alloys rich in Fe, Co and Ni. The spins start parallel, so a dilute alloy can keep a moment here and really be no ferromagnet, as Co₄₅Y₅₅ did, with 0.12 T.", "properties": {"density": {"bar": "missed, with an error in a change of 9%, against a bar of 5.5% and 80% for predicting no change", "least_change_taken_as_resolved": "10%"}, "Young's modulus": {"bar": "missed, with an error in a change of 17% (20% among films), against a bar of 11% and 81% for predicting no change", "least_change_taken_as_resolved": "22%"}}}, "density_g_per_cm3": {"mean": 8.901, "standard_error": 0.005, "cells": 6}, "youngs_modulus_gpa": null, "mean_coordination": {"mean": 12.21, "standard_error": 0.054, "cells": 6}, "mean_bond_length_angstrom": {"mean": 2.668, "standard_error": 0.003, "cells": 6}, "formation_energy_ev_per_atom": {"mean": -0.109, "standard_error": 0.002, "cells": 6}, "reuss_lower_bound_on_youngs_modulus_gpa": null, "neighbours": {"Nb": {"Nb": {"number": 6.07, "median_distance_angstrom": 3.147}, "Ni": {"number": 9.452, "median_distance_angstrom": 2.665}}, "Ni": {"Nb": {"number": 5.793, "median_distance_angstrom": 2.665}, "Ni": {"number": 5.984, "median_distance_angstrom": 2.526}}}, "notes_on_the_results": {"why_null": "Values of youngs_modulus_gpa and reuss_lower_bound_on_youngs_modulus_gpa that aren't known to be sound are left out.", "remarks": ["1 of the 6 melts showed Bragg peaks at first, and ended amorphous only when cooled again, faster."]}, "run_times": ["melt and quench on the learned potential PET-MAD-S 1.6 (with VASP's single points, to correct its pressure), 6 runs (100 atoms): 7,758 to 12,940 s each on 4 vCPUs (AMD EPYC).", "r²SCAN relaxation in VASP, 6 runs (100 atoms): 1,282 to 7,378 s each on 16 vCPUs (AMD EPYC, Intel Xeon).", "r²SCAN elastic constants in VASP, 6 runs (100 atoms): 1,591 to 3,840 s each on 16 vCPUs (AMD EPYC, Intel Xeon)."]}